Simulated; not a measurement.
{"formula": "BaLaAuO3", "space_group": "Cmcm", "property": "Seebeck coefficient against doping and temperature", "of": {"carriers": "holes"}, "method": {"name": "Boltzmann equation at a constant relaxation time, on r²SCAN's bands with spin–orbit coupling", "program": "The DFT code and BoltzTraP2 26.3.1", "known_error": "In our only tests with gaps over 1 eV in r²SCAN, on three oxides and TiCoSb, whose gaps reach 2.2 eV, it fell short of all 14 measured coefficients, typically by a third. Our checks add no k-points between the lines that a note describes, so a value can occasionally be off by several times what they show, above all where many bands cross near an edge, as in a supercell."}, "notes": ["Each mass is that of one parabolic band with as many holes and the same conductivity or Seebeck coefficient.", "While one sign of carrier conducts, the coefficient depends on how the relaxation time changes with energy, and not on its length. The second set of values has scattering in proportion to the density of states, which in doped crystals missed measurements by more, nearly always falling short, and sometimes had the wrong sign.", "Doping only moves the Fermi level in the static crystal's bands, which is crude at 10²¹ per cm³. Phonon drag and polarons are left out, and whether the crystal can be so doped or so heated isn't calculated.", "The remaining notes are on the crystal's structure and ground state.", "In our tests on compounds of Rh, Ir, Pd, Pt or Au with oxygen or a halogen, the gap in r²SCAN was typically 30 to 50% narrower than HSE06's, which may itself be too wide.", "With spin–orbit coupling a gap in r²SCAN is usually too narrow, so it needn't be nearer the real one than the gap without."], "caution": "Some of these results are doubtful; see the notes after them.", "values": {"net_doping_per_cm3": [1e+18, 1e+19, 1e+20, 1e+21], "seebeck_coefficient_microvolt_per_K": {"300 K": [700, 502, 306, 124], "600 K": [768, 569, 371, 175], "900 K": [802, 604, 405, 208]}, "seebeck_coefficient_with_scattering_by_density_of_states_microvolt_per_K": {"300 K": [638, 441, 249, 91], "600 K": [727, 529, 332, 141], "900 K": [770, 572, 374, 178]}, "seebeck_coefficient_by_axis_microvolt_per_K": {"a": {"300 K": [729, 531, 336, 152], "600 K": [820, 621, 424, 231], "900 K": [866, 667, 469, 273]}, "b": {"300 K": [630, 432, 234, 38], "600 K": [700, 502, 303, 110], "900 K": [763, 564, 367, 180]}, "c": {"300 K": [704, 505, 309, 125], "600 K": [766, 567, 369, 171], "900 K": [796, 597, 399, 200]}}, "conductivity_over_relaxation_time_1e18_per_ohm_m_s": {"300 K": [0.01, 0.1, 0.98, 8.7], "600 K": [0.0073, 0.073, 0.73, 6.5], "900 K": [0.0055, 0.055, 0.54, 5.0]}, "conductivity_over_relaxation_time_by_axis_1e18_per_ohm_m_s": {"a": {"300 K": [0.0017, 0.017, 0.17, 1.8], "600 K": [0.0018, 0.018, 0.18, 1.8], "900 K": [0.0017, 0.017, 0.17, 1.7]}, "b": {"300 K": [0.002, 0.02, 0.18, 0.91], "600 K": [0.00081, 0.0081, 0.078, 0.53], "900 K": [0.00047, 0.0047, 0.046, 0.36]}, "c": {"300 K": [0.026, 0.26, 2.6, 23], "600 K": [0.019, 0.19, 1.9, 17], "900 K": [0.014, 0.14, 1.4, 13]}}, "fermi_level_below_the_valence_band_top_eV": {"300 K": [-0.14, -0.09, -0.02, 0.06], "600 K": [-0.35, -0.23, -0.11, 0.02], "900 K": [-0.58, -0.4, -0.22, -0.03]}, "conductivity_mass_in_electron_masses": {"300 K": [2.8, 2.8, 2.9, 3.2], "600 K": [3.8, 3.8, 3.9, 4.3], "900 K": [5.1, 5.1, 5.2, 5.7]}, "seebeck_mass_in_electron_masses": {"300 K": [5.0, 5.0, 5.0, 4.7], "600 K": [4.2, 4.2, 4.1, 3.8], "900 K": [3.6, 3.6, 3.6, 3.4]}, "highest_power_factor_over_relaxation_time_1e10_W_per_m_K2_s": {"300 K": 14, "600 K": 20, "900 K": 21}, "doping_at_that_power_factor_per_cm3": {"300 K": 6e+20, "600 K": 9e+20, "900 K": 1e+21}, "seebeck_coefficient_at_that_power_factor_microvolt_per_K": {"300 K": 167, "600 K": 188, "900 K": 208}, "gap_of_these_bands_eV": 2.56}, "structure": {"cell": {"a": 3.993, "b": 13.954, "c": 8.786}, "sites": [["Ba", "4c", 0, 0.3153, 0.25], ["La", "4a", 0, 0, 0], ["Au", "4c", 0, 0.6142, 0.25], ["O", "4c", 0, 0.929, 0.25], ["O", "8f", 0, 0.3895, 0.5227]], "relaxed_in": "r²SCAN", "starting_structure": "a calculated one from the Open Quantum Materials Database"}, "ground_state": {"method": "r²SCAN", "program": "dft", "energy_above_hull_meV_per_atom": 70, "magnetic_order": "none"}, "notes_on_the_results": {"notes": ["The bands have a gap of 2.56 eV, against a gap of 2.69 eV without spin–orbit coupling. r²SCAN puts empty f bands too low and filled ones too high, so these results would be unreliable if the narrow f bands of La lay near a band edge, which this calculation doesn't tell.", "Within 0.3 eV of their top, the valence bands have maxima at Γ (one valley) and at a point near k = (0.42, 0.06, 0) (2 valleys, 0.16 eV lower). Here k is in the reciprocal axes of the conventional cell. Valleys with a barrier of under 15 meV between them count as one. Where two bands cross, the interpolation can make the crossing look like a valley.", "The sums count the calculated bands' states within 1.2 eV of the band edges, with BoltzTraP2's limit on the Fermi function's argument (fd._FD_XMAX) set to 60. For the second set, our script finds the mean squared velocity at each energy in bins of 0.005 meV, on up to eight randomly shifted k-meshes.", "BoltzTraP2 interpolated the bands from 740 k-points that symmetry leaves distinct, and misses further points near the edges by about 1 meV. The crystal's lattice planes lie up to 8.8 Å apart, so each k-point near a band edge was put on a line of 16 across the zone, at right angles to those planes. As a check, the sums were repeated with lines of half as many, and with a Fourier series that is smoother from one line to the next, each time with other random shifts. That changes the given tables of Seebeck coefficients and conductivities by 1% or less, with a coefficient's size taken as at least 86 μV/K and at most 500.", "The values without an axis are for grains of all orientations side by side. It can conduct under 5% as well along b as it does at best, so the coefficient there is of little use.", "The highest power factor is sought among the dopings of 10¹⁷ to 10²¹ per cm³ that give the coefficient the carriers' own sign, and leave the Fermi level within 0.5 eV of the gap. At 900 K it is still rising at one of those limits."]}, "run_times": {"this_property": ["r²SCAN+SOC single point with band energies, 3 runs (12 atoms, 40 k-points): from 21 s (bands at 45 k-points) to 80 s (bands at 184 k-points) on 16 vCPUs (Intel Xeon), summing to 2.9 min.", "r²SCAN+SOC single point with band energies, 2 runs (12 atoms, 40 k-points, bands at 215 k-points): 65 s to 6.8 min each on 16 vCPUs (Intel Xeon).", "BoltzTraP2, band interpolation and Boltzmann transport, 3 runs (12 atoms, 11 bands): from 12 s (740 irreducible k-points) to 13 s (500 irreducible k-points) on 4 vCPUs (AMD EPYC), summing to 38 s.", "BoltzTraP2, band interpolation and search for valleys (12 atoms, 11 bands, 316 irreducible k-points): 4 s on 4 vCPUs (AMD EPYC).", "Together these used 2.9 vCPU-hours."]}}